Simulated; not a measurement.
{"formula": "Cu2RhSe4", "space_group": "P2/m", "property": "orbital make-up of the electronic states", "method": {"name": "r²SCAN, with Löwdin's projections of the states", "program": "our DFT code", "known_error": "In our tests on 61 crystals, our DFT code and VASP agreed within 0.05 eV on a centre and 1 point on a share nine times in ten, but another choice of orbitals often changes a share by 10 to 60% of itself, and typically moves a centre by 0.1 eV, or by 0.3 for an early metal's d and 0.7 for a metal's p."}, "notes": ["Our DFT code projects the states on free atoms' orbitals, made orthogonal by Löwdin's method, and our own script averages over energy, so counts and shares are approximate.", "A shell's centre is the mean energy of the middle 80% of its filled states, over all its element's atoms, and its marks are the means around their 10% and 90% points. Its count includes its share of the bonds, so a formally empty shell has one too.", "Energies are from the Fermi level, and states are counted down to −12 eV, or −17 for Se 4p. A shell may have gaps between its marks, so its centre is a mean and needn't be a level. Weight in a distant band can pull a mark far out, and the centre too.", "Densities of states are of both spins, and are converged to about 5%, except beside narrow peaks and in dips. Those at the Fermi level are averaged over about 0.1 eV, so beside a steep edge they take in its tail.", "The rest of the states lies in shells that aren't named, such as most elements' outer s, or in no orbital, as between the atoms. Most metals' empty p shells aren't projected on, so their neighbours' counts and shares take in part of that weight.", "These states are calculated without spin–orbit coupling, which would split Se 4p."], "structure": {"cell": {"a": 5.986, "b": 3.852, "c": 6.34, "beta": 113.62}, "sites": [["Cu", "2m", 0.3395, 0, 0.624], ["Rh", "1b", 0, 0.5, 0], ["Se", "2m", 0.0113, 0, 0.2571], ["Se", "2n", 0.4463, 0.5, 0.168]], "relaxed_in": "r²SCAN", "starting_structure": "a calculated one from the Alexandria database"}, "values": {"filled_shells": {"Cu 3d": {"electrons_per_atom": 9.7, "centre_eV": -2.54, "lower_mark_eV": -4.0, "upper_mark_eV": -1.3}, "Rh 4d": {"electrons_per_atom": 8.0, "centre_eV": -2.79, "lower_mark_eV": -5.2, "upper_mark_eV": -1.0}, "Se 4p": {"electrons_per_atom": 4.4, "centre_eV": -3.82, "lower_mark_eV": -6.0, "upper_mark_eV": -0.8}}, "states_at_the_fermi_level_per_eV_per_atom": 0.48, "mean_states_per_eV_per_atom_in_ranges_from_the_fermi_level": {"−1.5 to 0 eV": 0.7, "−0.3 to 0 eV": 0.5, "0 to 0.3 eV": 0.36, "0 to 1.5 eV": 0.27}, "shares_at_the_fermi_level_percent": {"Se 4p": 60, "Cu 3d": 24, "Rh 4d": 11, "the rest": 5}, "states_at_the_fermi_level_per_eV_per_atom_of_its_element": {"Cu 3d": 0.41, "Rh 4d": 0.37, "Se 4p": 0.5}}, "ground_state": {"method": "r²SCAN", "program": "our DFT code", "energy_above_hull_meV_per_atom": 27, "magnetic_order": "none"}, "notes_on_the_results": {"notes": ["Within 1.5 eV of the Fermi level the density of states, per eV and atom and averaged over about 0.1 eV, is highest (1.05) at the lower end of that range. Within 1.5 eV of the Fermi level it is lowest (0.066) at +0.60 eV."]}, "run_times": {"this_property": ["Our DFT code, r²SCAN single point with density of states (7 atoms, 378 k-points, 2,448-point k-mesh for the density of states): 34 s on 16 vCPUs (AMD EPYC)."]}}